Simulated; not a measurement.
{"formula": "VIr", "space_group": "Cmmm", "property": "relaxed structure and ground state", "method": {"name": "vdW-DF-cx", "program": "VASP 6.6.1", "in_general": "The crystal is relaxed with density functional theory in VASP, a plane-wave PAW code, using vdW-DF-cx, a nonlocal van der Waals functional, with spin. DFT starts from a learned potential's guess (PET-MAD or PET-OMat) where that lies near the starting structure, and from the starting structure too where the guess goes far. A few collinear magnetic orders are tried wherever a moment survives, and the relaxation keeps the starting symmetry unless such an order lowers it. All this is at 0 K, for perfectly ordered crystals, without zero-point energy, spin–orbit coupling or a Hubbard U. VASP gives the energies, forces and stresses, and our own optimiser moves the atoms and the cell, with the stress corrected for the finite cutoff."}, "values": {"volume_Å3_per_atom": 13.43, "density_g_per_cm3": 15.03, "formation_energy_eV_per_atom": -0.535, "band_gap_eV": 0.0, "magnetic_order": "none"}, "structure": {"cell": {"a": 5.768, "b": 6.686, "c": 2.786}, "sites": [["V", "4g", 0.2037, 0, 0], ["Ir", "4j", 0, 0.2844, 0.5]], "relaxed_in": "vdW-DF-cx", "starting_structure": "a measured one from the Crystallography Open Database", "before_relaxation": {"space_group": "Cmmm", "cell": {"a": 5.791, "b": 6.756, "c": 2.796}, "sites": [["V", "4g", 0.22, 0, 0], ["Ir", "4j", 0, 0.28, 0.5]]}}, "measured": ["Measured at an unlisted temperature: a = 5.791 Å, b = 6.756 Å and c = 2.796 Å (Giessen and Grant, Acta Crystallographica 18, 1080, 1965; COD 2310206). The relaxed volume is 1.8% smaller. In the measured cell, the relaxed fractional coordinates put every atom within 0.10 Å of its measured place."], "notes_on_the_results": {"notes": ["Relaxed VIr: space group Cmmm, 4 atoms in the primitive cell, 13.43 Å³ per atom, 15.03 g/cm³", "Neighbours: V has 3 V (1 at 2.35 and 2 at 2.79 Å) and 8 Ir at 2.63 Å. Ir has 8 V at 2.63 Å and 5 Ir (2 at 2.79, 1 at 2.88 and 2 at 2.92 Å).", "Formation energy: −0.535 eV per atom, from bcc V (space group Im-3m) and fcc Ir (space group Fm-3m).", "Magnetism: no moments. No lower state came from starting with parallel or opposed spins.", "Band gap (vdW-DF-cx): none, so it is a metal. The density of states at the Fermi level, averaged over about 0.1 eV, is 0.62 per eV per atom."]}, "run_times": {"this_calculation": ["VASP, vdW-DF-cx single point, 10 runs (light settings): from 27 s (4 atoms, 80 k-points, spin-polarised) to 2.3 min (8 atoms, 216 k-points, spin-polarised) on 16 vCPUs, summing to 11 min.", "The learned potential PET-OMat, finite-difference Hessian to precondition DFT's relaxation, 2 runs (4 atoms): 9 to 10 s each on 4 vCPUs (AMD EPYC).", "VASP, vdW-DF-cx relaxation, 2 runs (4 atoms, 3 steps): 1.8 min (350 k-points) and 6.0 min (1,944 k-points) on 16 vCPUs.", "VASP, vdW-DF-cx single point with band energies (4 atoms, 784 k-points, bands at 347 k-points): 2.2 min on 16 vCPUs (Intel Xeon).", "Together these used 5.6 vCPU-hours."]}}